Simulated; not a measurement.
{"formula": "SrPtSeO6", "space_group": "P312", "property": "electric field gradients and quadrupole couplings", "method": {"name": "r²SCAN", "program": "dft", "known_error": "In our tests on 74 crystals, 83 quadrupole couplings of various elements lay typically 10% from the measured ones, and within 25% four times in five, though small ones can be far off."}, "notes": ["The gradients are for atoms at rest. Vzz is the tensor's principal value of largest size. A coupling is the size of eQVzz/h, for the isotope's tabulated quadrupole moment Q (Stone, IAEA, INDC(NDS)-0833, 2021).", "Spin–orbit coupling is left out, which can move the gradients at and beside Pt. In our tests it moved some heavy elements' by next to nothing, and Bi's in Bi₂Se₃ by over half.", "The remaining notes are on the crystal's structure and ground state.", "In our tests on compounds of Rh, Ir, Pd, Pt or Au with oxygen or a halogen, the gap in r²SCAN was typically 30 to 50% narrower than HSE06's, which may itself be too wide.", "With spin–orbit coupling a gap in r²SCAN is usually too narrow, so it needn't be nearer the real one than the gap without."], "structure": {"cell": {"a": 5.064, "c": 5.388}, "sites": [["Sr", "1a", 0, 0, 0], ["Pt", "1d", "1/3", "2/3", 0.5], ["Se", "1f", "2/3", "1/3", 0.5], ["O", "6l", 0.3828, 0.0269, 0.6921]], "relaxed_in": "r²SCAN", "starting_structure": "a calculated one from the Alexandria database"}, "values": {"sites": {"Sr": {"Vzz_1e21_V_per_m2": -8.4, "asymmetry": 0.0, "isotope": "87Sr", "quadrupole_coupling_size_MHz": 62.0, "highest_NQR_line_MHz": 10.3}, "Pt": {"Vzz_1e21_V_per_m2": null}, "Se": {"Vzz_1e21_V_per_m2": 4.19, "asymmetry": 0.0}, "O": {"Vzz_1e21_V_per_m2": -15.4, "asymmetry": 0.71, "Vzz_axis": "at 90° to its shortest bond (to Se)", "isotope": "17O", "quadrupole_coupling_size_MHz": 9.53, "highest_NQR_line_MHz": 2.64}}}, "ground_state": {"method": "r²SCAN", "program": "dft", "energy_above_hull_meV_per_atom": 94, "magnetic_order": "none"}, "notes_on_the_results": {"notes": ["In 10²¹ V/m², Vzz comes out as +3.68 (asymmetry 0.00) at Pt. That isn't given as a value, since it's what is left of large parts that cancel, on which our codes have disagreed.", "By Löwdin's projections, O's p orbital along the axis of Vzz holds 1.88 electrons, and the two across it 1.51 each on average. These counts move charge from anions to cations, so they compare only between sites with like neighbours, and to about 0.03 electron. In our tests such counts followed large changes of a gradient, but not always those of about 10%."]}, "run_times": {"this_property": ["r²SCAN single point with electric field gradients (9 atoms, 448 k-points): 13 s on 4 vCPUs (AMD EPYC).", "r²SCAN single point (9 atoms, 448 k-points): 17 s on 4 vCPUs (AMD EPYC).", "Together these used 2.0 vCPU-minutes."]}}